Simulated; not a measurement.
{"formula": "Ti5SnN", "space_group": "Immm", "property": "relaxed structure and formation energy", "method": {"name": "r²SCAN", "program": "dft", "known_error": "On alloys and other crystals with few anions or none in our tests, it missed measured formation enthalpies by 0.05 eV per atom and volumes by 1.5% on average. Its competing phases and elements may have used any of our builds. Put on one zero, their energies agreed within 0.13 meV per atom in nine of ten, but about one magnetic run in fifty ended in another state."}, "notes": ["A learned potential took the relaxation's first steps, and DFT finished it. No distortion of lower symmetry was looked for, except any that an order of spins or orbitals brings, so the crystal may be unstable against one.", "The values with spin–orbit coupling rest on a further run, with no atom moved. All the others leave it out.", "The hull is built from a list of measured and predicted phases of these elements, in the same method. Most of those were relaxed by a learned potential and then loosely by DFT, which in a few left the potential's cell as it was.", "In our tests the cohesive energies of 22 transition metals missed by 0.4 eV per atom on average, and a compound carries its elements' errors in proportion.", "The states at the Fermi level are averaged over about 0.1 eV.", "A label such as Ti1 counts that element's sites, in the structure's order.", "The formation energy is relative to ω-Ti (lower in r²SCAN than its usual form), grey Sn and N₂ molecules.", "Our list of phases has no other structure of this formula, so none was compared."], "values": {"formation_energy_eV_per_atom": -0.714, "energy_above_hull_meV_per_atom": 107, "cohesive_energy_eV_per_atom": 5.21, "band_gap_eV": 0.0, "states_at_fermi_level_per_eV_per_atom": 0.51, "unenhanced_sommerfeld_coefficient_mJ_per_K2_per_mol_of_atoms": 1.2, "density_g_per_cm3": 5.75, "volume_Å3_per_atom": 15.34, "magnetic_order": "none", "formation_energy_with_spin_orbit_eV_per_atom": -0.714, "band_gap_with_spin_orbit_eV": 0.0, "states_at_fermi_level_with_spin_orbit_per_eV_per_atom": 0.51, "dimensions_of_bonding": 3, "is_polar": false, "nearest_neighbours_Å": {"Ti–N": 2.01, "Ti–Sn": 2.87}, "neighbours": {"Ti1": "2 N at 2.27 Å (180° apart), 2 Sn at 2.87 Å and 12 Ti (8 at 3.03 and 4 at 3.07 Å)", "Ti2": "1 N at 2.01 Å, 8 Ti at 2.61 to 3.07 Å and 3 Sn (2 at 3.04 and 1 at 3.06 Å)", "Sn": "14 Ti (2 at 2.87, 8 at 3.04 and 4 at 3.06 Å)", "N": "6 Ti (4 at 2.01 and 2 at 2.27 Å) [NTi₆ octahedron, uneven bonds]"}, "lowest_mixture_of_other_formulas": [{"formula": "Ti3Sn", "space_group": "Pm-3n", "share_of_atoms": 0.571, "formation_energy_eV_per_atom": -0.344, "structure_is_by_analogy": true}, {"formula": "Ti2N", "space_group": "P4_2/mnm", "share_of_atoms": 0.429, "formation_energy_eV_per_atom": -1.458, "structure_is_from": "the Materials Project"}], "energy_above_that_mixture_meV_per_atom": 107}, "structure": {"cell": {"a": 4.534, "b": 5.741, "c": 8.252}, "sites": [["Ti", "2a", 0, 0, 0], ["Ti", "8l", 0, 0.2526, 0.3283], ["Sn", "2d", 0.5, 0, 0.5], ["N", "2b", 0, 0.5, 0.5]], "relaxed_in": "r²SCAN", "before_relaxation": {"source": "a calculated one from the Alexandria database", "space_group": "Immm", "cell": {"a": 4.542, "b": 5.773, "c": 8.297}, "sites": [["Ti", "2a", 0, 0, 0], ["Ti", "8l", 0, 0.2523, 0.3283], ["Sn", "2d", 0.5, 0, 0.5], ["N", "2b", 0, 0.5, 0.5]]}}, "notes_on_the_results": {"notes": ["No lower state came from starting with parallel or opposed spins."]}, "run_times": {"relaxation_and_ground_state": ["The learned potential PET-MAD, first guess at the structure, which DFT may not use (7 atoms): 15 s on 4 vCPUs (Intel Xeon).", "r²SCAN single point, 9 runs (7 atoms): from 19 s (360 k-points, light settings) to 41 s (360 k-points, spin-polarised, light settings) on 4 vCPUs (Intel Xeon), summing to 4.4 min.", "r²SCAN single point, 3 runs (14 atoms, 180 k-points, spin-polarised, light settings): 10 to 11 s each on 16 vCPUs (Intel Xeon), summing to 31 s.", "r²SCAN relaxation (7 atoms, 384 k-points, 5 steps): 11 s on 16 vCPUs (Intel Xeon).", "r²SCAN single point with band energies (7 atoms, 576 k-points, bands at 322 k-points): 13 s on 16 vCPUs (Intel Xeon).", "r²SCAN single point with density of states (7 atoms, 256 k-points, 2,048-point k-mesh for the density of states): 8 s on 16 vCPUs (Intel Xeon).", "r²SCAN+SOC single point with density of states (7 atoms, 256 k-points, 2,048-point k-mesh for the density of states): 31 s on 16 vCPUs (Intel Xeon).", "Together these used 44 vCPU-minutes."]}}